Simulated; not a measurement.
{"formula": "MgIr2Ge", "space_group": "Cmcm", "property": "electric field gradients and quadrupole couplings", "method": {"name": "r²SCAN", "program": "dft", "known_error": "These runs use's own PAW data, which differ from the ground state's."}, "notes": ["The gradients are for atoms at rest. Vzz is the tensor's principal value of largest size. A coupling is the size of eQVzz/h, for the isotope's tabulated quadrupole moment Q (Stone, IAEA, INDC(NDS)-0833, 2021).", "Spin–orbit coupling is left out, which can move the gradients at and beside Ir. In our tests it moved some heavy elements' by next to nothing, and Bi's in Bi₂Se₃ by over half."], "caution": "Some of these results are doubtful; see the notes after them.", "structure": {"cell": {"a": 2.967, "b": 10.679, "c": 7.51}, "sites": [["Mg", "4c", 0, 0.0241, 0.25], ["Ir", "8f", 0, 0.3683, 0.0264], ["Ge", "4c", 0, 0.7587, 0.25]], "relaxed_in": "r²SCAN", "starting_structure": "a calculated one from the Alexandria database"}, "values": {"sites": {"Mg": {"Vzz_1e21_V_per_m2": -1.25, "asymmetry": 0.52, "isotope": "25Mg", "quadrupole_coupling_size_MHz": 6.02, "highest_NQR_line_MHz": 1.72}, "Ir": {"Vzz_1e21_V_per_m2": -4.64, "asymmetry": 0.58, "Vzz_axis": "at 64° to its shortest bond (to Ge)", "isotope": "191Ir", "quadrupole_coupling_size_MHz": 91.6, "highest_NQR_line_MHz": 48.3}, "Ge": {"Vzz_1e21_V_per_m2": 8.65, "asymmetry": 0.72, "isotope": "73Ge", "quadrupole_coupling_size_MHz": 41.0, "highest_NQR_line_MHz": 6.54}}}, "ground_state": {"method": "r²SCAN", "program": "dft", "energy_above_hull_meV_per_atom": 82, "magnetic_order": "none"}, "notes_on_the_results": {"notes": ["By Löwdin's projections in the DFT code, Ir's d orbitals hold 8.25 electrons, and dxy + dx²−y² − (dxz + dyz)/2 − dz² is +0.05, with z along the axis of Vzz. These counts move charge from anions to cations, so they compare only between sites with like neighbours, and to about 0.03 electron. A positive imbalance makes Vzz more positive, but uneven p orbitals, which aren't counted, often outweigh it.", "The gradient at Ir is less sure than the known error says.", "At Mg and Ge, a coarser mesh of k-points may change the gradient by up to a quarter, or by 0.04 × 10²¹ V/m² where it is small."]}, "run_times": {"this_property": ["r²SCAN single point with electric field gradients (8 atoms, 3,456 k-points): 67 s on 4 vCPUs (Intel Xeon).", "r²SCAN single point with electric field gradients on a coarser k-mesh as a check (8 atoms, 1,800 k-points): 53 s on 4 vCPUs (Intel Xeon).", "r²SCAN single point (8 atoms, 864 k-points): 28 s on 4 vCPUs (AMD EPYC).", "Together these used 9.9 vCPU-minutes."]}}